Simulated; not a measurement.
{"formula": "Ag2InPaI8", "space_group": "P-1", "property": "Bader charges", "method": {"name": "r²SCAN+rVV10, with Bader's analysis of the density", "program": "our DFT code", "known_error": "In our tests on over 100 crystals, our DFT code's and VASP's mean charges of an element differed by 0.01 e in the median, and by about 0.3 e at most, in perchlorates, where our DFT code's match a calculation with all the electrons."}, "notes": ["A Bader charge is not an oxidation state: in a salt it's usually smaller, and in an alloy it also counts how the atoms share the space.", "Our own script averages the atoms' charges, and gives any maximum of the density on a bond between two like atoms of a non-metal or metalloid to those atoms.", "The values leave out spin–orbit coupling.", "The remaining notes are on the crystal's structure and ground state.", "Few compounds of Pa have been made, so a missing competing phase is likelier than usual.", "Where empty 5f levels set the gap, that in r²SCAN+rVV10 can be far narrower than a hybrid functional's, and we haven't tested it against measurement.", "With spin–orbit coupling a gap in r²SCAN+rVV10 is usually too narrow, so it needn't be nearer the real one than the gap without."], "values": {"mean_charges_e": {"Ag": 0.35, "In": 0.69, "Pa": 2.11, "I": -0.44}, "mean_basin_volumes_Å3": {"Ag": 24.6, "In": 29.4, "Pa": 21.1, "I": 47.4}}, "structure": {"cell": {"a": 7.301, "b": 7.546, "c": 9.447, "alpha": 69.92, "beta": 89.74, "gamma": 80.21}, "sites": [["Ag", "2i", 0.4837, 0.3465, 0.1575], ["In", "1a", 0, 0, 0], ["Pa", "1b", 0, 0, 0.5], ["I", "2i", 0.0939, 0.2666, 0.2044], ["I", "2i", 0.1248, 0.2329, 0.6595], ["I", "2i", 0.3748, 0.7618, 0.5393], ["I", "2i", 0.4221, 0.7486, 0.0937]], "relaxed_in": "r²SCAN+rVV10", "starting_structure": "a calculated one from the Alexandria database"}, "ground_state": {"method": "r²SCAN+rVV10", "program": "our DFT code", "energy_above_hull_meV_per_atom": 55, "magnetic_order": "none"}, "run_times": {"this_property": ["Our DFT code, r²SCAN+rVV10 single point with Bader charges (12 atoms, 100 k-points): 50 s on 16 vCPUs (Intel Xeon)."]}}